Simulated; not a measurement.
{"formula": "Ta6FeRu5", "space_group": "Immm", "property": "plasma frequency and Fermi velocity", "method": {"name": "r²SCAN", "program": "The DFT code and BoltzTraP2 26.3.1", "known_error": "In our tests on 28 metals, its plasma frequencies missed the measured ones by 13% in the median and were mostly too high, most of all in the magnets Fe and FeSn, at 1.7 and 2.6 times the measured."}, "notes": ["BoltzTraP2 interpolated the bands from 4698 irreducible k-points. The sums over the Fermi surface are at 300 K, without spin–orbit coupling. The plasma frequency is Drude's, unscreened. All electrons are taken to have one mean free path λ, which isn't calculated. Correlations that make electrons heavier are left out.", "These are the figures of the magnetic order that is given, and can change much with that order.", "The remaining notes are on the crystal's structure and ground state.", "r²SCAN puts the magnetic metals Cr, Fe and Co too low in energy beside many of their compounds, so one that has been made can seem unstable, most of all where that element is among its competing phases.", "r²SCAN can give a metal moments that are too large, or that the real one lacks, and can choose the wrong order."], "caution": "The crystal's structure or ground state is in some doubt; see the notes after the results.", "values": {"plasma_frequency_eV": 3.29, "rms_fermi_velocity_1e5_m_per_s": 2.96, "resistivity_times_mean_free_path_1e-16_ohm_m2": 15.0, "lowest_plasma_frequency_eV": 2.48, "highest_plasma_frequency_eV": 3.7, "resistivity_times_mean_free_path_along_best_axis_1e-16_ohm_m2": 11.8, "resistivity_times_mean_free_path_along_worst_axis_1e-16_ohm_m2": 25.7}, "structure": {"cell": {"a": 4.422, "b": 6.297, "c": 13.377}, "sites": [["Ta", "4g", 0, 0.2382, 0], ["Ta", "8l", 0, 0.2566, 0.3383], ["Fe", "2b", 0, 0.5, 0.5], ["Ru", "2c", 0.5, 0.5, 0], ["Ru", "4i", 0, 0, 0.1766], ["Ru", "4j", 0.5, 0, 0.3354]], "relaxed_in": "r²SCAN", "starting_structure": "a calculated one from the Alexandria database"}, "ground_state": {"method": "r²SCAN", "program": "dft", "energy_above_hull_meV_per_atom": 51, "magnetic_order": "antiferromagnetic", "kind_of_order_is_decided_in_this_method": false}, "notes_on_the_results": {"notes": ["The plasma frequency is 3.70 eV along b, 3.55 along a and 2.48 along c, with a root mean square of 3.29. On their own k-mesh, these sums have 0.73 states per eV and atom at the Fermi level.", "The resistivity times λ is 11.8 × 10⁻¹⁶ Ω m² along b, 13.1 along a and 25.7 along c, with a harmonic mean of 15.0.", "The remaining notes are on the crystal's structure and ground state.", "The magnetic order is undecided, since the lowest states are too close to rank with confidence."]}, "run_times": {"this_property": ["r²SCAN single point with band energies, 40 runs (24 atoms, 240 k-points, spin-polarised): from 50 s (bands at 50 k-points) to 6.2 min (bands at 277 k-points) on 16 vCPUs, summing to 78 min.", "BoltzTraP2, band interpolation and Boltzmann transport, 5 runs (24 atoms): from 6 s (38 bands, 50 irreducible k-points) to 37 s (40 bands, 1,760 irreducible k-points) on 4 vCPUs (AMD EPYC), summing to 69 s.", "BoltzTraP2, band interpolation and Boltzmann transport (24 atoms, 40 bands, 4,698 irreducible k-points): 96 s on 32 vCPUs (Intel Xeon).", "Together these used 22 vCPU-hours."]}}